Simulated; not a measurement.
{"formula": "LaY7O12", "space_group": "C2/c", "property": "point defect", "of": {"defect": "La on Y's site", "site": ["Y", "8f", 0.2194, 0.2513, 0.721]}, "method": {"name": "r²SCAN supercell at one k-point, searched from several starting structures in PBEsol, corrected for its size, and set against HSE06's band edges", "program": "VASP 6.6.1, with our DFT code for the band edges and the permittivity, and pydefect 0.10.1 for the correction", "known_error": "This sort of defect wasn't checked systematically, but donors' levels deeper than 0.1 eV were 0.4 eV from measured ones on average, and anion vacancies' 0.6 eV; formation energies were 0.5 eV off for Schottky and Frenkel pairs, nearly all in halides, and a like calculation of neutral oxygen vacancies was 0.8 eV off."}, "notes": ["An electron that might trap itself beside it wasn't sought. Only the nearest neighbours are listed, so longer bonds may be left out. HSE06 often makes so wide a gap too narrow, by a few tenths of an eV or, in the widest, by over 2 eV, so levels may lie further from one edge or both than is given, and one just inside the true gap may be missed. The edges' error also passes into the formation energies of charged states, and of those with a shallow or localised carrier.", "The remaining notes are on the crystal's structure and ground state.", "The gap in r²SCAN is typically 20 to 30% too narrow, by our tests."], "caution": "Some of these results are doubtful; see the notes after them.", "structure": {"cell": {"a": 15.083, "b": 10.706, "c": 10.697, "beta": 134.75}, "sites": [["La", "4a", 0, 0, 0], ["Y", "4b", 0, 0.5, 0], ["Y", "4e", 0, 0.2235, 0.25], ["Y", "4e", 0, 0.7151, 0.25], ["Y", "8f", 0.2194, 0.2513, 0.721], ["Y", "8f", 0.2463, 0.4982, 0.5269], ["O", "8f", 0.0967, 0.3718, 0.4577], ["O", "8f", 0.1067, 0.1333, 0.7555], ["O", "8f", 0.1278, 0.3584, 0.0296], ["O", "8f", 0.1333, 0.1453, 0.2381], ["O", "8f", 0.1407, 0.404, 0.7699], ["O", "8f", 0.1463, 0.107, 0.5146]], "relaxed_in": "r²SCAN", "starting_structure": "an ordered model of a disordered alloy, made by putting other elements into a structure from the Materials Project or the Crystallography Open Database and relaxing it with the learned potential PET-OMat"}, "values": {"host_band_gap_eV": 5.57, "stable_charges": [0, -1], "transition_levels": [{"charges": "0/-1", "above_valence_band_eV": 5.1, "below_conduction_band_eV": 0.47}], "formation_energy_with_fermi_level_at_valence_band_top_eV": {"0": 0.18, "-1": 5.28, "-2": 11.02}, "formation_energy_with_fermi_level_in_mid_gap_eV": 0.18, "growth_for_these_energies": {"favours_the_defect": "most", "chemical_potentials_from_elements_at_0_K_eV": {"La": -7.56, "Y": -8.03}, "in_equilibrium_with": ["the phases into which the crystal would decompose, in its place", "solid La₂O₃ from the Materials Project"]}, "unpaired_electrons": {"0": 0, "-1": 1}}, "ground_state": {"method": "r²SCAN", "program": "our DFT code", "energy_above_hull_meV_per_atom": 13, "magnetic_order": "none"}, "notes_on_the_results": {"notes": ["Charges from +2 to −2 were calculated, in a supercell of 80 atoms whose images lie 10.7 Å apart. There, at one mean-value k-point, away from Γ, VASP relaxed 17 defect structures with PBEsol, and then, with r²SCAN, the best at each charge that the defect held. A relaxation stops, often at its first step in the second functional, once it is predicted to gain under 4 meV more in the first or 8 meV in the second, and that gain is counted. One that runs out of steps may have up to 50 meV left. The size correction (after Kumagai and Oba) uses a static permittivity of 13.7 to 13.8 by axis. Of three sites it is on the one that is lowest at a charge of 0, by 0.01 and 0.09 eV in PBEsol. Its other charges were started only there, and on another site its levels may differ. Of the five sites that Y has, only three were calculated.", "Aligned by the mean electrostatic potential, HSE06's valence-band top lies 0.72 eV below r²SCAN's, and its conduction-band bottom 0.23 eV above r²SCAN's, whose gap is 4.61 eV with the supercell's settings. Unless it is said below, a deep level stays put while those edges move, so its depth changes by that edge's shift.", "At a charge of 0, it has 6 O at 2.32 to 2.48 Å, where Y had 6 O at 2.23 to 2.38 Å. At a charge of −1, with one unpaired electron and 76% of the atoms' spin on two La and two Y, it has 6 O at 2.33 to 2.53 Å, where Y had 6 O at 2.23 to 2.38 Å. At a charge of +1 the defect has the localised hole. It is shared by two O, which close from 2.83 to 2.48 Å and hold 39% of its orbital each.", "At a charge of +2 it or the atoms near it can rearrange, but the best such structure that was found misses being stable by 0.13 eV where it comes nearest: it has 6 O at 2.32 to 2.40 Å, where Y had 6 O at 2.23 to 2.38 Å, and one O atom has moved 1.1 Å off its site.", "These energies put the crystal 13 meV per atom above its competing phases of other formulas, which is within the functional's error, so it is taken as level with them, which narrows the chemical potentials' range or fixes them.", "The following capture's numbers are only for information, and aren't settled, since the energy of one of its two charges isn't. At a charge of +1 the defect can capture an electron from the conduction-band bottom, which frees 4.94 eV. The atoms then move, by 2.6 amu^½ Å in mass-weighted distance, and give 1.13 eV to phonons, so the emission peaks at 3.81 eV. Of that relaxation, 0.31 eV is the correction for the cell's size, mostly for the ions' polarisation beyond it. The motion and its forces are only those within the cell. By the forces that set off that motion, the phonons' mean energy is 53 meV, and so the Huang–Rhys factor is 21. That makes the band 0.58 eV wide at half its height in the cold, and 0.66 eV at 300 K. The two states' parabolas cross 3.2 eV up, which is the classical barrier to capture without light. Any error in HSE06's gap passes into these energies.", "Where La has a partly filled d or f shell, its levels are less sure, since r²SCAN misplaces such a shell. Much of the conduction-band bottom lies on La, whose 4f levels r²SCAN misplaces, so the defect's levels are less sure than usual.", "A hole traps itself beside it by 0.63 eV, and in the perfect crystal by 0.56 eV, so the defect hardly binds it, and the energy and levels at a charge of +1 aren't counted.", "These numbers aren't settled, and are only for information. With the Fermi level at the valence-band top, the formation energy came out at −0.31 eV at a charge of +2 and −0.44 eV at +1. A localised carrier's energy is from an orbital of the distorted cell without it, and moves with its band edge from r²SCAN to HSE06. Counted from the valence-band top, the runs put the level (+1/0) at 0.63 eV.", "O₂ is taken as no richer than at 1000 K and 1 bar, and all else is at 0 K. With the Fermi level less than 0.29 eV below the conduction-band bottom its energy is below zero, so it would form until it had pushed the Fermi level back."]}, "run_times": {"this_property": ["Our DFT code, r²SCAN single point (40 atoms, 24 k-points): 9 s on 16 vCPUs (AMD EPYC).", "Our DFT code, HSE06 single point with band energies (40 atoms, 2×2×2 k-mesh, bands at 3 k-points): 4.6 min on 16 vCPUs (AMD EPYC).", "Our DFT code, r²SCAN single point with band energies (40 atoms, 32 k-points, bands at 4 k-points): 17 s on 16 vCPUs (AMD EPYC).", "Our DFT code, r²SCAN DFPT Γ-point phonons, permittivity and Born charges with their ground state (40 atoms, 24 k-points, further k-points of its own for the field's response): 3.0 min on 16 vCPUs (AMD EPYC).", "pydefect, finite-size charge corrections, 22 runs: 2 to 6 s each on 4 vCPUs, summing to 59 s.", "Its runs, timed or not, include those on the perfect crystal, and any on an element, but not those behind its hull of competing phases."]}}